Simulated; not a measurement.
{"formula": "Pr3Rh4Pb13", "space_group": "Pm-3n", "property": "electric field gradients and quadrupole couplings", "method": {"name": "r²SCAN", "program": "our DFT code", "known_error": "In our tests on 74 crystals, 83 quadrupole couplings of various elements lay typically 10% from the measured ones, and within 25% four times in five, though small ones can be far off."}, "notes": ["The gradients are for atoms at rest. Vzz is the tensor's principal value of largest size. A site's number counts its element's sites in the structure's order.", "Spin–orbit coupling is left out, which can move the gradients at and beside Pb. In our tests it moved some heavy elements' by next to nothing, and Bi's in Bi₂Se₃ by over half.", "In our tests on five metals of lanthanides with 4f in the core, each relaxed in both codes, our DFT code's and VASP's gradients at atoms other than the lanthanide and Pt differed by up to a quarter, and small ones and their asymmetries by more.", "The remaining notes are on the crystal's structure and ground state.", "Pr is calculated as trivalent, with its 4f electrons held in the core, so their moment and levels are left out. Its PAW file is pslibrary's, regenerated with an added f projector that was set by agreement with VASP.", "The ground state's values with spin–orbit coupling are our DFT code's without it, plus the changes that VASP finds in r²SCAN, since our DFT code can't add it with our PAW files that hold 4f electrons in the core."], "caution": "Some of these results are doubtful; see the notes after them.", "structure": {"cell": {"a": 10.087}, "sites": [["Pr", "6c", 0.25, 0, 0.5], ["Rh", "8e", 0.25, 0.25, 0.25], ["Pb", "2a", 0, 0, 0], ["Pb", "24k", 0, 0.155, 0.3068]], "relaxed_in": "r²SCAN", "starting_structure": "a calculated one from the Materials Project"}, "values": {"sites": {"Pr": {"Vzz_1e21_V_per_m2": null}, "Rh": {"Vzz_1e21_V_per_m2": 2.36, "asymmetry": 0.0}, "Pb1": {"Vzz_1e21_V_per_m2": 0.0}, "Pb2": {"Vzz_1e21_V_per_m2": 42.3, "asymmetry": 0.71, "Vzz_axis": "at 90° to its shortest bond (to Rh)"}}}, "ground_state": {"method": "r²SCAN", "program": "our DFT code", "energy_above_hull_meV_per_atom": 0, "magnetic_order_without_4f_moments": "none"}, "notes_on_the_results": {"notes": ["In 10²¹ V/m², Vzz comes out as +7.56 (asymmetry 0.00) at Pr. That isn't given as a value, since the 4f electrons are frozen as a round shell, which leaves out their own gradient.", "By Löwdin's projections, Pb2's p orbital along the axis of Vzz holds 0.70 electrons, and the two across it 0.90 each on average. These counts move charge from anions to cations, so they compare only between sites with like neighbours, and to about 0.03 electron. In our tests an imbalance of under 0.2 electron followed the gradient poorly.", "At Rh, a coarser mesh of k-points may change the gradient by up to a quarter, or by 0.04 × 10²¹ V/m² where it is small.", "We haven't compared a gradient at Pb2 with measurement, so the known error doesn't cover it."]}, "run_times": {"this_property": ["Our DFT code, r²SCAN single point with electric field gradients, 2 runs (40 atoms): 20 s (54 k-points) and 38 s (5×5×5 k-mesh) on 16 vCPUs (Intel Xeon).", "Our DFT code, r²SCAN single point (40 atoms, 5×5×5 k-mesh): 46 s on 16 vCPUs (Intel Xeon).", "Together these used 28 vCPU-minutes."]}}